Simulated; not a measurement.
{"formula": "AlP", "space_group": "F-43m", "property": "stiffness", "units": {"bulk modulus": "GPa", "isotropic shear modulus": "GPa", "isotropic Young's modulus": "GPa", "elastic constant C₁₁": "GPa", "elastic constant C₁₂": "GPa", "elastic constant C₁₃": "GPa", "elastic constant C₃₃": "GPa", "elastic constant C₄₄": "GPa", "elastic constant C₆₆": "GPa"}, "notes": ["The starting structure is a measured one from the Crystallography Open Database, with 2 atoms in the primitive cell.", "A method without structure_from relaxed the crystal itself. Its time sums all of its runs on this crystal, with any search of magnetic orders. A method with structure_from starts from that ground state, whose runs its time leaves out, and so does one with relaxed_again_from, which then relaxes the crystal by its own method. Runs on elements and free atoms, which many crystals share, are mostly left out too. Machines differ, so like runs' times can differ severalfold. K-points are counted before symmetry."], "calculated": {"learned potentials": [{"method": "PET-MAD, Reuss's bound at 300 K, on a structure that the potential relaxed and DFT didn't", "program": "the learned potential PET-MAD", "relaxed_again_from": "r²SCAN", "calculation": "quasi-harmonic phonons in a learned potential", "values": {"bulk modulus": 77.8}, "details": {"bulk modulus": "and 80.2 at 0 K without vibrations"}, "vCPU_hours": 0.042, "longest_run": "The learned potential PET-MAD, relaxation, and quasi-harmonic phonons in supercells (2-atom unit cell): 27 s on 4 vCPUs (Intel Xeon)"}, {"method": "PET-OMAD, Reuss's bound at 300 K, on a structure that the potential relaxed and DFT didn't", "program": "the learned potential PET-OMAD", "relaxed_again_from": "r²SCAN", "calculation": "quasi-harmonic phonons in a learned potential", "values": {"bulk modulus": 81.5}, "details": {"bulk modulus": "and 83.2 at 0 K without vibrations"}, "vCPU_hours": 0.034, "longest_run": "The learned potential PET-OMAD, relaxation, and quasi-harmonic phonons in supercells (2-atom unit cell): 22 s on 4 vCPUs (AMD EPYC)"}, {"method": "PET-OMat, Reuss's bound at 300 K, on a structure that the potential relaxed and DFT didn't", "program": "the learned potential PET-OMat", "relaxed_again_from": "r²SCAN", "calculation": "quasi-harmonic phonons in a learned potential", "values": {"bulk modulus": 80.7}, "details": {"bulk modulus": "and 82.3 at 0 K without vibrations"}, "vCPU_hours": 0.034, "longest_run": "The learned potential PET-OMat, relaxation, and quasi-harmonic phonons in supercells (2-atom unit cell): 22 s on 4 vCPUs (AMD EPYC)"}], "the local density approximation": [{"method": "LDA", "program": "our DFT code", "structure_from": "LDA", "calculation": "small strains", "values": {"bulk modulus": 89.9, "isotropic shear modulus": 47.2, "isotropic Young's modulus": 121, "isotropic Poisson's ratio": 0.277, "elastic constant C₁₁": 132, "elastic constant C₁₂": 68.7, "elastic constant C₁₃": 68.7, "elastic constant C₃₃": 132, "elastic constant C₄₄": 61.5, "elastic constant C₆₆": 61.5}, "vCPU_hours": 0.0089, "longest_run": "Our DFT code, LDA relaxation in a fixed cell for the elastic constants (2 atoms, 432 k-points, 3 steps): 6 s on 4 vCPUs (Intel Xeon)"}], "GGAs": [{"method": "AM05", "program": "VASP 6.6.1", "structure_from": "AM05", "calculation": "small strains", "values": {"bulk modulus": 85.0, "isotropic shear modulus": 46.4, "isotropic Young's modulus": 118, "isotropic Poisson's ratio": 0.269, "elastic constant C₁₁": 127, "elastic constant C₁₂": 64.1, "elastic constant C₁₃": 64.1, "elastic constant C₃₃": 127, "elastic constant C₄₄": 60.3, "elastic constant C₆₆": 60.3}}, {"method": "BLYP", "program": "our DFT code", "structure_from": "BLYP", "calculation": "small strains", "values": {"bulk modulus": 75.2, "isotropic shear modulus": 49.8, "isotropic Young's modulus": 122, "isotropic Poisson's ratio": 0.229, "elastic constant C₁₁": 122, "elastic constant C₁₂": 51.8, "elastic constant C₁₃": 51.8, "elastic constant C₃₃": 122, "elastic constant C₄₄": 63.0, "elastic constant C₆₆": 63.0}, "vCPU_hours": 0.0067, "longest_run": "Our DFT code, BLYP relaxation in a fixed cell for the elastic constants (2 atoms, 432 k-points, 3 steps): 3 s on 4 vCPUs (Intel Xeon)"}, {"method": "PBE", "program": "our DFT code", "structure_from": "PBE", "calculation": "small strains", "values": {"bulk modulus": 82.5, "isotropic shear modulus": 46.9, "isotropic Young's modulus": 118, "isotropic Poisson's ratio": 0.261, "elastic constant C₁₁": 125, "elastic constant C₁₂": 61.1, "elastic constant C₁₃": 61.1, "elastic constant C₃₃": 125, "elastic constant C₄₄": 60.5, "elastic constant C₆₆": 60.5}, "vCPU_hours": 0.0044, "longest_run": "Our DFT code, PBE relaxation in a fixed cell for the elastic constants (2 atoms, 432 k-points, 3 steps): 2 s on 4 vCPUs (Intel Xeon)"}, {"method": "PBEsol", "program": "our DFT code", "structure_from": "PBEsol", "calculation": "small strains", "values": {"bulk modulus": 86.7, "isotropic shear modulus": 45.7, "isotropic Young's modulus": 117, "isotropic Poisson's ratio": 0.276, "elastic constant C₁₁": 128, "elastic constant C₁₂": 66.2, "elastic constant C₁₃": 66.2, "elastic constant C₃₃": 128, "elastic constant C₄₄": 59.4, "elastic constant C₆₆": 59.4}, "vCPU_hours": 0.0044, "longest_run": "Our DFT code, PBEsol relaxation in a fixed cell for the elastic constants (2 atoms, 432 k-points, 3 steps): 2 s on 4 vCPUs (Intel Xeon)"}, {"method": "PBEsol, Reuss's bound at 300 K, on the crystal relaxed again in that", "program": "Our DFT code; the learned potential PET-OMAD; the learned potential PET-MAD; the learned potential PET-OMat", "relaxed_again_from": "r²SCAN", "calculation": "quasi-harmonic phonons", "notes": ["Learned potentials only chose its wavevectors and screened its stability."], "values": {"bulk modulus": 85.3}, "details": {"bulk modulus": "and 87.0 at 0 K without vibrations"}, "vCPU_hours": 0.52, "longest_run": "Our DFT code, PBEsol single point (12 atoms, 120 k-points): 24 s on 4 vCPUs (Intel Xeon)"}, {"method": "revPBE", "program": "our DFT code", "structure_from": "revPBE", "calculation": "small strains", "values": {"bulk modulus": 79.7, "isotropic shear modulus": 46.8, "isotropic Young's modulus": 117, "isotropic Poisson's ratio": 0.255, "elastic constant C₁₁": 123, "elastic constant C₁₂": 58.2, "elastic constant C₁₃": 58.2, "elastic constant C₃₃": 123, "elastic constant C₄₄": 60.0, "elastic constant C₆₆": 60.0}, "vCPU_hours": 0.011, "longest_run": "Our DFT code, revPBE relaxation in a fixed cell for the elastic constants (2 atoms, 432 k-points, 3 steps): 7 s on 4 vCPUs (Intel Xeon)"}, {"method": "RPBE", "program": "our DFT code", "structure_from": "RPBE", "calculation": "small strains", "values": {"bulk modulus": 78.8, "isotropic shear modulus": 46.8, "isotropic Young's modulus": 117, "isotropic Poisson's ratio": 0.252, "elastic constant C₁₁": 122, "elastic constant C₁₂": 57.2, "elastic constant C₁₃": 57.2, "elastic constant C₃₃": 122, "elastic constant C₄₄": 60.0, "elastic constant C₆₆": 60.0}, "vCPU_hours": 0.011, "longest_run": "Our DFT code, RPBE relaxation in a fixed cell for the elastic constants (2 atoms, 432 k-points, 3 steps): 7 s on 4 vCPUs (Intel Xeon)"}], "GGAs with dispersion forces": [{"method": "BEEF-vdW", "program": "VASP 6.6.1", "structure_from": "BEEF-vdW", "calculation": "small strains", "values": {"bulk modulus": 83.7, "isotropic shear modulus": 49.1, "isotropic Young's modulus": 123, "isotropic Poisson's ratio": 0.255, "elastic constant C₁₁": 128, "elastic constant C₁₂": 61.4, "elastic constant C₁₃": 61.4, "elastic constant C₃₃": 128, "elastic constant C₄₄": 63.3, "elastic constant C₆₆": 63.3}}, {"method": "optB86b-vdW", "program": "VASP 6.6.1", "structure_from": "optB86b-vdW", "calculation": "small strains", "values": {"bulk modulus": 84.9, "isotropic shear modulus": 47.0, "isotropic Young's modulus": 119, "isotropic Poisson's ratio": 0.266, "elastic constant C₁₁": 127, "elastic constant C₁₂": 63.8, "elastic constant C₁₃": 63.8, "elastic constant C₃₃": 127, "elastic constant C₄₄": 61.3, "elastic constant C₆₆": 61.3}}, {"method": "optB88-vdW", "program": "VASP 6.6.1", "structure_from": "optB88-vdW", "calculation": "small strains", "values": {"bulk modulus": 83.6, "isotropic shear modulus": 48.4, "isotropic Young's modulus": 122, "isotropic Poisson's ratio": 0.257, "elastic constant C₁₁": 127, "elastic constant C₁₂": 61.7, "elastic constant C₁₃": 61.7, "elastic constant C₃₃": 127, "elastic constant C₄₄": 62.8, "elastic constant C₆₆": 62.8}}, {"method": "PBE+D3", "program": "our DFT code", "structure_from": "PBE+D3", "calculation": "small strains", "values": {"bulk modulus": 88.5, "isotropic shear modulus": 47.1, "isotropic Young's modulus": 120, "isotropic Poisson's ratio": 0.274, "elastic constant C₁₁": 130, "elastic constant C₁₂": 67.6, "elastic constant C₁₃": 67.6, "elastic constant C₃₃": 130, "elastic constant C₄₄": 61.8, "elastic constant C₆₆": 61.8}, "vCPU_hours": 0.0044, "longest_run": "Our DFT code, PBE+D3 relaxation in a fixed cell for the elastic constants (2 atoms, 432 k-points, 3 steps): 2 s on 4 vCPUs (Intel Xeon)"}, {"method": "rev-vdW-DF2", "program": "VASP 6.6.1", "structure_from": "rev-vdW-DF2", "calculation": "small strains", "values": {"bulk modulus": 84.3, "isotropic shear modulus": 47.1, "isotropic Young's modulus": 119, "isotropic Poisson's ratio": 0.264, "elastic constant C₁₁": 126, "elastic constant C₁₂": 63.1, "elastic constant C₁₃": 63.1, "elastic constant C₃₃": 126, "elastic constant C₄₄": 61.4, "elastic constant C₆₆": 61.4}}, {"method": "revPBE+D3", "program": "our DFT code", "structure_from": "revPBE+D3", "calculation": "small strains", "values": {"bulk modulus": 91.8, "isotropic shear modulus": 46.8, "isotropic Young's modulus": 120, "isotropic Poisson's ratio": 0.282, "elastic constant C₁₁": 133, "elastic constant C₁₂": 71.5, "elastic constant C₁₃": 71.5, "elastic constant C₃₃": 133, "elastic constant C₄₄": 62.3, "elastic constant C₆₆": 62.3}, "vCPU_hours": 0.0067, "longest_run": "Our DFT code, revPBE+D3 relaxation in a fixed cell for the elastic constants (2 atoms, 432 k-points, 3 steps): 3 s on 4 vCPUs (Intel Xeon)"}, {"method": "rVV10", "program": "VASP 6.6.1", "structure_from": "rVV10", "calculation": "small strains", "values": {"bulk modulus": 81.4, "isotropic shear modulus": 48.1, "isotropic Young's modulus": 121, "isotropic Poisson's ratio": 0.253, "elastic constant C₁₁": 125, "elastic constant C₁₂": 59.6, "elastic constant C₁₃": 59.6, "elastic constant C₃₃": 125, "elastic constant C₄₄": 62.3, "elastic constant C₆₆": 62.3}}, {"method": "vdW-DF-cx", "program": "VASP 6.6.1", "structure_from": "vdW-DF-cx", "calculation": "small strains", "values": {"bulk modulus": 85.9, "isotropic shear modulus": 46.0, "isotropic Young's modulus": 117, "isotropic Poisson's ratio": 0.273, "elastic constant C₁₁": 127, "elastic constant C₁₂": 65.4, "elastic constant C₁₃": 65.4, "elastic constant C₃₃": 127, "elastic constant C₄₄": 60.2, "elastic constant C₆₆": 60.2}}, {"method": "vdW-DF2", "program": "VASP 6.6.1", "structure_from": "vdW-DF2", "calculation": "small strains", "values": {"bulk modulus": 75.2, "isotropic shear modulus": 50.0, "isotropic Young's modulus": 123, "isotropic Poisson's ratio": 0.228, "elastic constant C₁₁": 122, "elastic constant C₁₂": 51.9, "elastic constant C₁₃": 51.9, "elastic constant C₃₃": 122, "elastic constant C₄₄": 63.7, "elastic constant C₆₆": 63.7}}, {"method": "vdW-DF3-opt2", "program": "VASP 6.6.1", "structure_from": "vdW-DF3-opt2", "calculation": "small strains", "values": {"bulk modulus": 84.9, "isotropic shear modulus": 47.1, "isotropic Young's modulus": 119, "isotropic Poisson's ratio": 0.266, "elastic constant C₁₁": 127, "elastic constant C₁₂": 63.8, "elastic constant C₁₃": 63.8, "elastic constant C₃₃": 127, "elastic constant C₄₄": 61.5, "elastic constant C₆₆": 61.5}}], "meta-GGAs": [{"method": "LAK", "program": "VASP 6.6.1", "structure_from": "LAK", "calculation": "small strains", "values": {"bulk modulus": 90.3, "isotropic shear modulus": 56.6, "isotropic Young's modulus": 140, "isotropic Poisson's ratio": 0.241, "elastic constant C₁₁": 143, "elastic constant C₁₂": 64.2, "elastic constant C₁₃": 64.2, "elastic constant C₃₃": 143, "elastic constant C₄₄": 72.3, "elastic constant C₆₆": 72.3}}, {"method": "MS2", "program": "VASP 6.6.1", "structure_from": "MS2", "calculation": "small strains", "values": {"bulk modulus": 92.2, "isotropic shear modulus": 52.7, "isotropic Young's modulus": 133, "isotropic Poisson's ratio": 0.26, "elastic constant C₁₁": 140, "elastic constant C₁₂": 68.2, "elastic constant C₁₃": 68.2, "elastic constant C₃₃": 140, "elastic constant C₄₄": 68.1, "elastic constant C₆₆": 68.1}}, {"method": "OFR2", "program": "VASP 6.6.1", "structure_from": "OFR2", "calculation": "small strains", "values": {"bulk modulus": 87.1, "isotropic shear modulus": 48.6, "isotropic Young's modulus": 123, "isotropic Poisson's ratio": 0.265, "elastic constant C₁₁": 131, "elastic constant C₁₂": 65.2, "elastic constant C₁₃": 65.2, "elastic constant C₃₃": 131, "elastic constant C₄₄": 63.1, "elastic constant C₆₆": 63.1}}, {"method": "revTPSS", "program": "VASP 6.6.1", "structure_from": "revTPSS", "calculation": "small strains", "values": {"bulk modulus": 86.5, "isotropic shear modulus": 47.2, "isotropic Young's modulus": 120, "isotropic Poisson's ratio": 0.269, "elastic constant C₁₁": 129, "elastic constant C₁₂": 65.5, "elastic constant C₁₃": 65.5, "elastic constant C₃₃": 129, "elastic constant C₄₄": 61.8, "elastic constant C₆₆": 61.8}}, {"method": "r²SCAN", "program": "our DFT code", "structure_from": "r²SCAN", "calculation": "small strains", "values": {"bulk modulus": 90.3, "isotropic shear modulus": 51.6, "isotropic Young's modulus": 130, "isotropic Poisson's ratio": 0.26, "elastic constant C₁₁": 137, "elastic constant C₁₂": 67.0, "elastic constant C₁₃": 67.0, "elastic constant C₃₃": 137, "elastic constant C₄₄": 66.8, "elastic constant C₆₆": 66.8}, "vCPU_hours": 0.0056, "longest_run": "Our DFT code, r²SCAN relaxation in a fixed cell for the elastic constants (2 atoms, 432 k-points, 3 steps): 3 s on 4 vCPUs (AMD EPYC 9R45)"}, {"method": "r²SCAN", "program": "VASP 6.6.1", "structure_from": "r²SCAN", "calculation": "small strains", "values": {"bulk modulus": 90.3, "isotropic shear modulus": 51.8, "isotropic Young's modulus": 130, "isotropic Poisson's ratio": 0.259, "elastic constant C₁₁": 137, "elastic constant C₁₂": 66.8, "elastic constant C₁₃": 66.8, "elastic constant C₃₃": 137, "elastic constant C₄₄": 66.9, "elastic constant C₆₆": 66.9}}, {"method": "r²SCAN+D3", "program": "our DFT code", "structure_from": "r²SCAN+D3", "calculation": "small strains", "values": {"bulk modulus": 92.7, "isotropic shear modulus": 51.7, "isotropic Young's modulus": 131, "isotropic Poisson's ratio": 0.265, "elastic constant C₁₁": 139, "elastic constant C₁₂": 69.5, "elastic constant C₁₃": 69.5, "elastic constant C₃₃": 139, "elastic constant C₄₄": 67.4, "elastic constant C₆₆": 67.4}, "vCPU_hours": 0.011, "longest_run": "Our DFT code, r²SCAN+D3 relaxation in a fixed cell for the elastic constants (2 atoms, 432 k-points, 3 steps): 5 s on 4 vCPUs (Intel Xeon)"}, {"method": "r²SCAN+D4", "program": "our DFT code", "structure_from": "r²SCAN+D4", "calculation": "small strains", "values": {"bulk modulus": 92.2, "isotropic shear modulus": 51.7, "isotropic Young's modulus": 131, "isotropic Poisson's ratio": 0.264, "elastic constant C₁₁": 139, "elastic constant C₁₂": 68.9, "elastic constant C₁₃": 68.9, "elastic constant C₃₃": 139, "elastic constant C₄₄": 67.2, "elastic constant C₆₆": 67.2}, "vCPU_hours": 0.016, "longest_run": "Our DFT code, r²SCAN+D4 relaxation in a fixed cell for the elastic constants (2 atoms, 432 k-points, 3 steps): 6 s on 4 vCPUs (Intel Xeon)"}, {"method": "r²SCAN+rVV10", "program": "our DFT code", "structure_from": "r²SCAN+rVV10", "calculation": "small strains", "values": {"bulk modulus": 91.8, "isotropic shear modulus": 51.1, "isotropic Young's modulus": 129, "isotropic Poisson's ratio": 0.265, "elastic constant C₁₁": 138, "elastic constant C₁₂": 68.8, "elastic constant C₁₃": 68.8, "elastic constant C₃₃": 138, "elastic constant C₄₄": 66.5, "elastic constant C₆₆": 66.5}, "vCPU_hours": 0.018, "longest_run": "Our DFT code, r²SCAN+rVV10 relaxation in a fixed cell for the elastic constants (2 atoms, 432 k-points, 3 steps): 9 s on 4 vCPUs (Intel Xeon)"}, {"method": "r²SCAN, Reuss's bound at 300 K", "program": "Our DFT code; the learned potential PET-OMAD; the learned potential PET-MAD; the learned potential PET-OMat", "structure_from": "r²SCAN", "calculation": "quasi-harmonic phonons", "notes": ["Learned potentials only chose its wavevectors and screened its stability."], "values": {"bulk modulus": 88.7}, "details": {"bulk modulus": "and 90.6 at 0 K without vibrations"}, "vCPU_hours": 0.92, "longest_run": "Our DFT code, r²SCAN single point (12 atoms, 96 k-points): 41 s on 4 vCPUs (Intel Xeon)"}, {"method": "SCAN", "program": "VASP 6.6.1", "structure_from": "SCAN", "calculation": "small strains", "values": {"bulk modulus": 91.3, "isotropic shear modulus": 52.3, "isotropic Young's modulus": 132, "isotropic Poisson's ratio": 0.259, "elastic constant C₁₁": 139, "elastic constant C₁₂": 67.5, "elastic constant C₁₃": 67.5, "elastic constant C₃₃": 139, "elastic constant C₄₄": 67.7, "elastic constant C₆₆": 67.7}}], "hybrid functionals": [{"method": "B3LYP", "program": "our DFT code", "structure_from": "B3LYP", "calculation": "small strains in a hybrid", "notes": ["Our DFT code strained the relaxed crystal in B3LYP. Its stresses are corrected for a coarse k-mesh by runs of r²SCAN."], "values": {"bulk modulus": 84.0, "isotropic shear modulus": 54.0, "isotropic Young's modulus": 133, "isotropic Poisson's ratio": 0.235, "elastic constant C₁₁": 134, "elastic constant C₁₂": 58.8, "elastic constant C₁₃": 58.8, "elastic constant C₃₃": 134, "elastic constant C₄₄": 68.6, "elastic constant C₆₆": 68.6}, "vCPU_hours": 0.22, "longest_run": "Our DFT code, B3LYP relaxation in a fixed cell for the elastic constants (2 atoms, 5×5×5 k-mesh, 3 steps): 22 s on 16 vCPUs (AMD EPYC)"}, {"method": "HSE06", "program": "our DFT code", "structure_from": "HSE06", "calculation": "small strains in HSE06", "notes": ["Our DFT code strained the relaxed crystal in HSE06. Its stresses are corrected for a coarse k-mesh by runs of r²SCAN."], "values": {"bulk modulus": 90.0, "isotropic shear modulus": 51.1, "isotropic Young's modulus": 129, "isotropic Poisson's ratio": 0.261, "elastic constant C₁₁": 137, "elastic constant C₁₂": 66.7, "elastic constant C₁₃": 66.7, "elastic constant C₃₃": 137, "elastic constant C₄₄": 65.8, "elastic constant C₆₆": 65.8}, "vCPU_hours": 0.049, "longest_run": "Our DFT code, r²SCAN relaxation in a fixed cell for the elastic constants (2 atoms, 432 k-points, 3 steps): 5 s on 4 vCPUs (Intel Xeon)"}, {"method": "HSE06+D3", "program": "our DFT code", "structure_from": "HSE06+D3", "calculation": "small strains in HSE06", "notes": ["Our DFT code strained the relaxed crystal in HSE06+D3. Its stresses are corrected for a coarse k-mesh by runs of r²SCAN+rVV10."], "values": {"bulk modulus": 96.8, "isotropic shear modulus": 51.4, "isotropic Young's modulus": 131, "isotropic Poisson's ratio": 0.274, "elastic constant C₁₁": 143, "elastic constant C₁₂": 73.9, "elastic constant C₁₃": 73.9, "elastic constant C₃₃": 143, "elastic constant C₄₄": 67.4, "elastic constant C₆₆": 67.4}, "vCPU_hours": 0.11, "longest_run": "Our DFT code, HSE06+D3 relaxation in a fixed cell for the elastic constants (2 atoms, 5×5×5 k-mesh, 2 steps): 9 s on 16 vCPUs (Intel Xeon)"}, {"method": "HSEsol", "program": "our DFT code", "structure_from": "HSEsol", "calculation": "small strains in a hybrid", "notes": ["Our DFT code strained the relaxed crystal in HSEsol. Its stresses are corrected for a coarse k-mesh by runs of r²SCAN."], "values": {"bulk modulus": 93.1, "isotropic shear modulus": 50.4, "isotropic Young's modulus": 128, "isotropic Poisson's ratio": 0.27, "elastic constant C₁₁": 139, "elastic constant C₁₂": 70.2, "elastic constant C₁₃": 70.2, "elastic constant C₃₃": 139, "elastic constant C₄₄": 65.3, "elastic constant C₆₆": 65.3}, "vCPU_hours": 0.086, "longest_run": "Our DFT code, r²SCAN relaxation in a fixed cell for the elastic constants (2 atoms, 432 k-points, 3 steps): 9 s on 4 vCPUs (AMD EPYC)"}, {"method": "PBE0", "program": "our DFT code", "structure_from": "PBE0", "calculation": "small strains in a hybrid", "notes": ["Our DFT code strained the relaxed crystal in PBE0. Its stresses are corrected for a coarse k-mesh by runs of r²SCAN."], "values": {"bulk modulus": 90.9, "isotropic shear modulus": 51.3, "isotropic Young's modulus": 130, "isotropic Poisson's ratio": 0.262, "elastic constant C₁₁": 138, "elastic constant C₁₂": 67.4, "elastic constant C₁₃": 67.4, "elastic constant C₃₃": 138, "elastic constant C₄₄": 66.1, "elastic constant C₆₆": 66.1}, "vCPU_hours": 0.09, "longest_run": "Our DFT code, r²SCAN relaxation in a fixed cell for the elastic constants (2 atoms, 432 k-points, 3 steps): 8 s on 4 vCPUs (AMD EPYC)"}, {"method": "r²SCAN0", "program": "our DFT code", "structure_from": "r²SCAN0", "calculation": "small strains in a hybrid", "notes": ["Our DFT code strained the relaxed crystal in r²SCAN0. Its stresses are corrected for a coarse k-mesh by runs of r²SCAN."], "values": {"bulk modulus": 94.8, "isotropic shear modulus": 53.8, "isotropic Young's modulus": 136, "isotropic Poisson's ratio": 0.261, "elastic constant C₁₁": 144, "elastic constant C₁₂": 70.3, "elastic constant C₁₃": 70.3, "elastic constant C₃₃": 144, "elastic constant C₄₄": 69.4, "elastic constant C₆₆": 69.4}, "vCPU_hours": 0.18, "longest_run": "Our DFT code, r²SCAN0 relaxation in a fixed cell for the elastic constants (2 atoms, 5×5×5 k-mesh, 2 steps): 17 s on 16 vCPUs (Intel Xeon)"}, {"method": "r²SCANh", "program": "our DFT code", "structure_from": "r²SCANh", "calculation": "small strains in a hybrid", "notes": ["Our DFT code strained the relaxed crystal in r²SCANh. Its stresses are corrected for a coarse k-mesh by runs of r²SCAN."], "values": {"bulk modulus": 91.8, "isotropic shear modulus": 52.5, "isotropic Young's modulus": 132, "isotropic Poisson's ratio": 0.26, "elastic constant C₁₁": 140, "elastic constant C₁₂": 67.9, "elastic constant C₁₃": 67.9, "elastic constant C₃₃": 140, "elastic constant C₄₄": 68.0, "elastic constant C₆₆": 68.0}, "vCPU_hours": 0.17, "longest_run": "Our DFT code, r²SCANh relaxation in a fixed cell for the elastic constants (2 atoms, 5×5×5 k-mesh, 2 steps): 16 s on 16 vCPUs (AMD EPYC)"}], "the RPA": [{"method": "RPA", "program": "VASP 6.6.1; our DFT code", "structure_from": "r²SCAN", "calculation": "the RPA on the bulk modulus", "uncertainty_of_the_calculation": {"bulk modulus": 4.7}, "values": {"bulk modulus": 90.7}}], "quantum Monte Carlo and coupled clusters": [{"method": "AFQMC, under hydrostatic pressure", "program": "Our DFT code; VASP 6.6.1", "structure_from": "r²SCAN", "calculation": "AFQMC on the volume", "qualified_as": {"bulk modulus": "in a supercell of 8 atoms, carried to the infinite crystal by the RPA"}, "uncertainty_of_the_calculation": {"bulk modulus": 7.0}, "notes": ["Our DFT code calculated the energy by auxiliary-field quantum Monte Carlo (AFQMC) at 18.61, 20.56 and 22.73 Å³ per atom, in a supercell of 8 atoms at one k-point, with a basis made from PBEsol's orbitals. VASP carried it to the infinite crystal by the random-phase approximation (RPA) on Hartree–Fock orbitals."], "values": {"bulk modulus": 93.7}}]}}